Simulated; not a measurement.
{"formula": "Ag2PdRuF8", "space_group": "P-1", "property": "band gap and magnetic moments under pressure", "method": {"name": "r²SCAN, from cells of slightly less and more volume with the shape and atoms relaxed, at 0 K", "program": "dft", "known_error": "In our tests of r²SCAN on nine mostly stiff crystals without moments, the gap's dE/d ln V was on average 1.0 eV from the measured one and its dE/dP 7 meV per GPa, though a soft crystal's error per GPa can be many times that, and those tests say nothing of a magnet's slopes."}, "notes": ["The remaining notes are on the crystal's structure and ground state.", "r²SCAN can choose the wrong magnetic order, or give one to a crystal that really has none."], "caution": "Some of these results are doubtful; see the notes after them.", "values": {"gap_slope_with_pressure_meV_per_GPa": -3.1, "gap_slope_with_log_volume_eV": 0.1, "least_direct_gap_slope_with_log_volume_eV": 0.2, "log_moment_slope_with_log_volume": 0.09, "hydrostatic_bulk_modulus_GPa": 32.1}, "structure": {"cell": {"a": 4.75, "b": 5.235, "c": 7.03, "alpha": 87.22, "beta": 90.59, "gamma": 87.19}, "sites": [["Ag", "2i", 0.4451, 0.5186, 0.7444], ["Pd", "1a", 0, 0, 0], ["Ru", "1b", 0, 0, 0.5], ["F", "2i", 0.148, 0.1227, 0.7407], ["F", "2i", 0.1112, 0.2962, 0.3497], ["F", "2i", 0.3007, 0.7296, 1.0144], ["F", "2i", 0.3385, 0.8036, 0.4614]], "relaxed_in": "r²SCAN", "starting_structure": "a calculated one from the Alexandria database"}, "ground_state": {"method": "r²SCAN", "program": "dft", "energy_above_hull_meV_per_atom": 36, "band_gap_eV": 0.72, "magnetic_order": "antiferromagnetic"}, "notes_on_the_results": {"notes": ["With 2% less and more volume (steps of 0.02 in ln V), and the shape and atoms relaxed, in the same magnetic order, the pressure changes by +0.66 and −0.63 GPa, which is a bulk modulus of 32.1 GPa. Each 1% of volume changes a by 0.53%, b by 0.29% and c by 0.24%, and the angles too.", "The r²SCAN gap changes by −4 meV when squeezed and by 0 meV when stretched, so dE/d ln V is 0.10 eV and dE/dP is −3.1 meV per GPa. The two sides differ, so that slope is rough.", "The least direct gap changes by −6 meV when squeezed and by +2 meV when stretched, so its dE/d ln V is 0.20 eV and its dE/dP is −6.2 meV per GPa. The two sides differ, so that slope is rough.", "The integral of the spin density's size, which is 0.17 μB per atom, changes by −0.18% when squeezed and by +0.17% when stretched, so d ln m/d ln V is 0.09.", "A slope of under 1 eV in the volume is within the method's error, so even its sign is unsure.", "The remaining notes are on the crystal's structure and ground state.", "Without a U, the gap in r²SCAN of a compound with moments on an open d shell can be several times too narrow.", "The ground state leaves out spin–orbit coupling, which is strong on Ru, and can change or remove the moments, and with them the order and any gap."]}, "run_times": {"this_property": ["r²SCAN relaxation in a fixed cell, 11 runs (24 atoms, 120 k-points, spin-polarised): from 70 s (2 steps) to 4.0 min (6 steps) on 16 vCPUs (AMD EPYC), summing to 25 min.", "r²SCAN single point with band energies, 3 runs (24 atoms, 120 k-points, bands at 80 k-points, spin-polarised): 51 to 60 s each on 16 vCPUs (AMD EPYC), summing to 2.8 min.", "Together these used 7.5 vCPU-hours."]}}